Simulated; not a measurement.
{"formula": "Sc2RuAuC", "space_group": "P4/mmm", "property": "Mössbauer parameters", "of": {"nucleus": "99Ru"}, "method": {"name": "r²SCAN", "program": "dft", "known_error": "In our tests its isomer shifts missed 11 measured ones by 0.06 mm/s on average, of a range of 1.9."}, "notes": ["The parameters are for atoms at rest. Velocities are for the γ ray of 89.4 keV. The coupling is eQVzz, for the excited level's tabulated quadrupole moment Q of +231 mb (Stone, IAEA, INDC(NDS)-0833, 2021).", "The isomer shift is against Ru metal, from the density at the nucleus by a straight line that is fitted to the measured shifts of 11 sites. Four of those are complex ions, which we calculated in salts of our own choice. We haven't compared this nucleus's calculated couplings with measured ones.", "Spin–orbit coupling is left out, which can move the gradients at and beside Au. In our tests it moved some heavy elements' by next to nothing, and Bi's in Bi₂Se₃ by over half."], "structure": {"cell": {"a": 4.544, "c": 3.868}, "sites": [["Sc", "2e", 0, 0.5, 0.5], ["Ru", "1a", 0, 0, 0], ["Au", "1c", 0.5, 0.5, 0], ["C", "1b", 0, 0, 0.5]], "relaxed_in": "r²SCAN", "starting_structure": "a calculated one from the Alexandria database"}, "values": {"sites": {"Ru": {"isomer_shift_mm_per_s": -0.1, "quadrupole_coupling_mm_per_s": -1.94, "Vzz_1e21_V_per_m2": -25.1, "asymmetry": 0, "Vzz_axis": "along c (towards a neighbouring C)"}}}, "ground_state": {"method": "r²SCAN", "program": "dft", "energy_above_hull_meV_per_atom": 39, "magnetic_order": "none"}, "notes_on_the_results": {"notes": ["By Löwdin's projections, Ru's d orbitals hold 7.24 electrons, and dxy + dx²−y² − (dxz + dyz)/2 − dz² is +0.56, with z along the axis of Vzz. These counts move charge from anions to cations, so they compare only between sites with like neighbours, and to about 0.03 electron. A positive imbalance makes Vzz more positive, but uneven p orbitals, which aren't counted, often outweigh it."]}, "run_times": {"this_property": ["r²SCAN single point with electric field gradients, 2 runs (5 atoms): 19 s (2,200 k-points) and 29 s (4,732 k-points) on 4 vCPUs (AMD EPYC).", "r²SCAN single point (5 atoms, 1,134 k-points): 14 s on 4 vCPUs (AMD EPYC).", "Together these used 4.1 vCPU-minutes."]}}